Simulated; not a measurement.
{"formula": "Sr3Ni4Ir2", "space_group": "C2/m", "property": "plasma frequency and Fermi velocity", "method": {"name": "r²SCAN", "program": "The DFT code and BoltzTraP2 26.3.1", "known_error": "In our tests on 28 metals, its plasma frequencies missed the measured ones by 13% in the median and were mostly too high, most of all in the magnets Fe and FeSn, at 1.7 and 2.6 times the measured."}, "notes": ["BoltzTraP2 interpolated the bands from 1150 irreducible k-points. The sums over the Fermi surface are at 300 K, without spin–orbit coupling. The plasma frequency is Drude's, unscreened. All electrons are taken to have one mean free path λ, which isn't calculated. Correlations that make electrons heavier are left out.", "These are the figures of the magnetic order that is given, and can change much with that order."], "caution": "The crystal's structure or ground state is in some doubt; see the notes after the results.", "values": {"plasma_frequency_eV": 2.26, "rms_fermi_velocity_1e5_m_per_s": 2.71, "resistivity_times_mean_free_path_1e-16_ohm_m2": 31.5, "lowest_plasma_frequency_eV": 0.77, "highest_plasma_frequency_eV": 3.57, "resistivity_times_mean_free_path_along_best_axis_1e-16_ohm_m2": 13.5, "resistivity_times_mean_free_path_along_worst_axis_1e-16_ohm_m2": 192}, "structure": {"cell": {"a": 10.621, "b": 4.224, "c": 8.307, "beta": 104.82}, "sites": [["Sr", "2a", 0, 0, 0], ["Sr", "4i", 0.3729, 0, 0.6225], ["Ni", "4i", 0.0889, 0, 0.6445], ["Ni", "4i", 0.2445, 0, 0.9168], ["Ir", "4i", 0.3291, 0, 0.2229]], "relaxed_in": "r²SCAN", "starting_structure": "a calculated one from the Alexandria database"}, "ground_state": {"method": "r²SCAN", "program": "dft", "energy_above_hull_meV_per_atom": 33, "magnetic_order": "antiferromagnetic", "kind_of_order_is_decided_in_this_method": false}, "notes_on_the_results": {"notes": ["The plasma frequency is 3.57 eV along b, 1.39 at 17° from [101] and 0.77 at 2° from [10−1], with a root mean square of 2.26. On their own k-mesh, these sums have 0.53 states per eV and atom at the Fermi level.", "The resistivity times λ is 13.5 × 10⁻¹⁶ Ω m² along b, 62.0 at 20° from [101] and 192 at 6° from [10−1], with a harmonic mean of 31.5.", "The remaining notes are on the crystal's structure and ground state.", "The magnetic order is undecided, since the lowest states are too close to rank with confidence. DFT often gives a metal weak moments that the real one lacks, so this one's may not be real."]}, "run_times": {"this_property": ["r²SCAN single point with band energies, 11 runs (18 atoms, 288 k-points, spin-polarised): from 58 s (bands at 59 k-points) to 2.4 min (bands at 320 k-points) on 16 vCPUs (AMD EPYC), summing to 18 min.", "BoltzTraP2, band interpolation and Boltzmann transport, 4 runs (18 atoms): from 4 s (20 bands, 59 irreducible k-points) to 11 s (22 bands, 1,150 irreducible k-points) on 4 vCPUs (AMD EPYC), summing to 26 s.", "Together these used 4.7 vCPU-hours."]}}